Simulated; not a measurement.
{"subject": "Diffusion of one Mo adatom on Co(0001) with W in a quarter of its top layer", "series": ["Adatoms on Co(0001) with W in a quarter of its top layer, in which the adatom changes", "Mo adatoms on Co(0001), with a solute in a quarter of its top layer, in which the solute changes"], "substrate": "The cell has Co₆₀W₄ and one adatom, in 10.06 × 10.06 Å at 60°, and is 22.0 Å high. It was cut from the hcp crystal (a = 2.516 Å in RPBE, and r²SCAN+rVV10's c/a of 1.626), with close-packed rows along x, and its lowest 32 atoms are held. The added element's arrangement is a chosen model, p(2×2), and wasn't compared with others, such as mixed, clustered or misfitted ones. In RPBE the slab's moments of over 0.3 μB are of both signs. The clean slab was relaxed in each semilocal method, also from one random shake, which found nothing lower by over 0.02 eV. No other reconstruction was tried, whatever the real face does.", "method": {"RPBE": "Plane-wave PAW in the DFT code, with a cutoff of 420 eV (the middle of a smooth one), 3 × 3 k-points centred on Γ, Gaussian smearing of 0.15 eV extrapolated to zero, and a dipole correction. Spin is collinear, with a free moment. Each site and saddle is converged to 0.03 eV/Å on DFT's own forces, and each saddle's DFT curvature along its path is negative or nearly zero, unless a doubt says otherwise. Forces had an SCF tolerance of 1e-6 eV an atom, which is looser than the default. Each energy had the default, and the program's search for lower electronic states. In a magnetic slab that search keeps the order of the slab's moments.", "r²SCAN+rVV10": "Converged in the same way at its own lattice constant (-2.1%), with a cutoff of 510 eV. Its points began at RPBE's, and it had no search of its own for other sites or paths.", "search": "The learned potential PET-OMat-S v1.0.0, corrected to this case's 17 RPBE points, proposed the structures. From 10 unlike places it found 3 sites and traced 2 paths between sites, and 5 exchanges with one surface atom, of which DFT followed the lowest if it came within about 0.6 eV of the hops. Every energy here is DFT's, but which sites a saddle joins, and the stability of each point in other directions, rest on that corrected potential. An exchange that DFT didn't follow can still end far below the adatom's lowest site.", "left_out": "The energies have no zero-point or thermal part, and no spin–orbit coupling. The cell is neutral, and the surface has no defects but those named."}, "known_errors": ["No measurement on a strained, capped, alloyed or partly covered metal was compared. Against 87 measured barriers on flat faces, mostly of metals, r²SCAN+rVV10's median error is 26% (0.08 eV), more often too high than too low, which misses our mark of 20%. Between cases that share an adatom or a substrate and differ by over 0.1 eV, it has the right order in 169 of 186 pairs, with a mean error of 47% of the mean difference. The measurements have errors too, and those of different laboratories sometimes differ severalfold. On the 67 that all three have, the median errors are 25% in r²SCAN+rVV10, 26% in PBEsol and 19% in RPBE.", "Against 26 measured adsorption energies of metal atoms, nearly all on metals, r²SCAN+rVV10's median error is 26% (0.53 eV; always guessing the measured median gives 15%), and it binds too strongly in 21. That misses our mark of 10%.", "A harder search from other starts, begun on another potential, was made for 24 random cases of this sort. It changed none of 31 barriers by over 0.03 eV, and 2 more had a value in only one of the searches. Rearranged structures are only met by chance, and it met one over 0.1 eV below the usual search's lowest in 1 of those cases. In one its lowest site was 1.6 eV (20%) higher.", "In 15 random cases on flat metals, two more layers with a finer k-mesh and more vacuum changed barriers by a mean of 0.01 eV (2% of their mean size) and at most 0.03 eV, and adsorption energies by a mean of 0.04 eV (1% or less of their mean size) and at most 0.14 eV. In 1 case the larger cell gave no barrier. In one more the two cells' lowest sites were unlike structures, 2.8 eV apart.", "In 11 random cases on flat metals, a wider cell changed barriers by a mean of 0.01 eV (3% of their mean size) and at most 0.07 eV, and adsorption energies by a mean of 0.04 eV (1% of their mean size) and at most 0.11 eV. In one more the two cells' lowest sites were unlike structures, 1.1 eV apart."], "meanings": "An adsorption energy is from the clean slab and the free atom, and is negative where the atom binds. A barrier for hopping is the highest saddle on the lowest route that was found from the adatom's lowest site to a copy of it, less that site's energy. A structure counts as rearranged, and not as a site, if an atom of the slab has left its place, or if the adatom lies over 2 Å below where it would touch the slab from above (by covalent radii).", "energies_eV": {"barrier for hopping, in the easiest direction": {"RPBE": 0.553, "r²SCAN+rVV10": 0.296}, "adsorption energy": {"RPBE": -4.258, "r²SCAN+rVV10": -4.068}}, "rates_per_second": {"about": "At 25, 100, 250 and 400 °C, for crossing one copy of that saddle from the site that its barrier counts from, by transition-state theory with no tunnelling or recrossing. Every method takes RPBE's prefactors, which treat the adatom alone, on a held slab, as a quantum harmonic oscillator. The prefactors haven't been checked against measurements, and an error of 0.1 eV in a barrier changes a rate 49-fold at 25 °C and 5.6-fold at 400 °C.", "hopping, in the easiest direction": {"prefactor": "3.5e12, 3.4e12, 3.4e12, 3.4e12 (from vibrations of 3.6, 3.6 and 7.0 THz at the site, and 3.7 and 7.2 THz across the saddle)", "RPBE": "1.6e3, 1.2e5, 1.6e7, 2.5e8", "r²SCAN+rVV10": "3.4e7, 3.5e8, 4.8e9, 2.1e10"}}, "routes_in_RPBE": {"barrier for hopping, in the easiest direction": "Routes of this height span the whole plane. On the corrected potential one of them has 2 moves, of 2.5 and 2.5 Å, and advances by (2.5, 4.4) Å."}, "sites_and_saddles_in_RPBE": {"lowest site": {"place": "an hcp hollow (above an atom of the second layer)", "nearest_neighbours_A": "3 Co at 2.22", "height_over_the_clean_slab's_outermost_atom_A": 1.69, "most_displaced_atom_of_the_slab": "Co, by 0.10 Å", "adatom's_Bader_charge_e": 0.38, "adatom's_Hirshfeld_moment_muB_along_the_top_layer's": -0.49, "change_in_the_work_function_eV": -0.94, "atoms_around_the_adatom_A": "Mo 0.00 0.00 0.00; Co -1.32 -0.76 -1.62; Co 1.32 -0.76 -1.62; Co 0.00 1.52 -1.62; W 2.52 1.45 -1.70; W 0.00 -2.91 -1.70; W -2.52 1.45 -1.70; Co 0.00 0.00 -3.71"}, "saddle of the hop": {"energy_over_the_lowest_site_eV": 0.553, "place": "0.3 Å from a bridge", "nearest_neighbours_A": "1 Co at 2.19, 1 W at 2.38", "height_over_the_clean_slab's_outermost_atom_A": 1.78, "most_displaced_atom_of_the_slab": "Co, by 0.14 Å", "adatom's_Bader_charge_e": 0.24, "adatom's_Hirshfeld_moment_muB_along_the_top_layer's": -0.08, "change_in_the_work_function_eV": -0.81, "adatom's_rough_share_of_the_motion_along_the_path": 0.91, "atoms_around_the_adatom_A": "Mo 0.00 0.00 0.00; Co 0.38 -1.05 -1.88; W -0.99 1.30 -1.72; Co 1.57 1.21 -1.66; Co -2.16 -0.95 -1.69; Co 2.85 -0.95 -1.76; Co -0.94 -3.15 -1.79; Co 0.33 3.42 -1.76; Co -0.94 -0.24 -3.82; W 1.58 -3.14 -1.81; Co -3.48 1.23 -1.77; Co 1.60 -0.22 -3.80"}, "other site 1": {"energy_over_the_lowest_site_eV": 0.197, "place": "an fcc hollow (above no atom of the second layer)", "nearest_neighbours_A": "3 Co at 2.22", "height_over_the_clean_slab's_outermost_atom_A": 1.72, "most_displaced_atom_of_the_slab": "Co, by 0.10 Å", "adatom's_Bader_charge_e": 0.38, "adatom's_Hirshfeld_moment_muB_along_the_top_layer's": -0.55, "change_in_the_work_function_eV": -0.94, "atoms_around_the_adatom_A": "Mo 0.00 0.00 0.00; Co 1.30 0.75 -1.64; Co 0.00 -1.50 -1.64; Co -1.30 0.75 -1.64; W 0.00 2.91 -1.73; W 2.52 -1.45 -1.73; W -2.52 -1.45 -1.73; Co -1.25 -0.72 -3.77; Co 1.24 -0.72 -3.77; Co 0.00 1.44 -3.77"}, "other site 2": {"energy_over_the_lowest_site_eV": 0.282, "place": "0.3 Å from an hcp hollow (above an atom of the second layer)", "nearest_neighbours_A": "2 Co at 2.24, 1 W at 2.47", "height_over_the_clean_slab's_outermost_atom_A": 1.73, "most_displaced_atom_of_the_slab": "W, by 0.11 Å", "adatom's_Bader_charge_e": 0.26, "adatom's_Hirshfeld_moment_muB_along_the_top_layer's": -0.11, "change_in_the_work_function_eV": -0.81, "atoms_around_the_adatom_A": "Mo 0.00 0.00 0.00; Co -0.30 1.37 -1.74; Co 1.04 -0.95 -1.74; W -1.60 -0.93 -1.63; Co 2.21 1.27 -1.67; Co -0.29 -3.07 -1.70; Co -2.81 1.28 -1.70; Co -0.30 -0.17 -3.77; W 0.96 3.47 -1.73; W 3.48 -0.90 -1.73; Co 2.21 -3.09 -1.75; Co -1.57 3.46 -1.75"}}, "clean_surface": {"work_function_eV": {"RPBE": 4.96, "r²SCAN+rVV10": 5.23}, "top_layer's_d_band_centre_from_the_Fermi_level_eV": {"RPBE": {"Co": -1.33, "W": -0.61}}, "largest_Hirshfeld_moment_of_an_atom_muB": {"RPBE": 1.8, "r²SCAN+rVV10": 1.89}}, "free_atom": {"moment_muB": {"RPBE": 6.0, "r²SCAN+rVV10": 6.0}}, "run_times": ["r²SCAN+rVV10 relaxation of a bulk metal in the DFT code (2 atoms): 14 s on 8 vCPUs (AMD EPYC).", "r²SCAN+rVV10 relaxation of a clean slab (64 atoms): 375 s on 16 vCPUs (AMD EPYC).", "RPBE relaxation of a bulk metal in the DFT code (2 atoms): 13 s on 8 vCPUs (AMD EPYC).", "RPBE relaxation of a clean slab, 2 runs (64 atoms): 39 to 196 s each on 16 vCPUs (AMD EPYC).", "search for sites and paths on the learned potential PET-OMat-S v1.0.0 (65 atoms): 232 s on 8 vCPUs (AMD EPYC).", "RPBE single points that steer the search in the DFT code, 4 runs (65 atoms): 202 to 571 s each on 16 vCPUs (AMD EPYC, Intel Xeon).", "search for sites and paths on the learned potential PET-OMat-S v1.0.0, corrected to the DFT points so far, 3 runs (65 atoms): 53 to 396 s each on 8 vCPUs (AMD EPYC, Intel Xeon).", "RPBE points that settle a minimum, and its search for lower states, in the DFT code, 3 runs (65 atoms): 269 to 901 s each on 16 vCPUs (AMD EPYC, Intel Xeon).", "RPBE points that settle a saddle, and its search for lower states, in the DFT code (65 atoms): 555 s on 16 vCPUs (AMD EPYC).", "RPBE single point of a clean slab, with the search for lower states, in the DFT code (64 atoms): 306 s on 16 vCPUs (AMD EPYC).", "RPBE states of a free atom in the DFT code (1 atoms): 9 s on 8 vCPUs (AMD EPYC).", "RPBE single points for the adatom's vibrations in the DFT code, 2 runs (65 atoms): 446 to 957 s each on 16 vCPUs (AMD EPYC, Intel Xeon).", "r²SCAN+rVV10 single point of a clean slab, with the search for lower states, in the DFT code (64 atoms): 536 s on 16 vCPUs (Intel Xeon).", "r²SCAN+rVV10 states of a free atom in the DFT code (1 atoms): 32 s on 8 vCPUs (AMD EPYC).", "r²SCAN+rVV10 points that settle a minimum, and its search for lower states, in the DFT code, 3 runs (65 atoms): 593 to 1,121 s each on 16 vCPUs (AMD EPYC, Intel Xeon).", "r²SCAN+rVV10 points that settle a saddle, and its search for lower states, in the DFT code (65 atoms): 1,017 s on 16 vCPUs (AMD EPYC)."]}